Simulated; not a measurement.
{"property": "energy of a planar fault", "host": "InSb", "host_structure": "zinc-blende", "fault": "coherent twin boundary on (1 1 1)", "series": ["The coherent twin boundary on (1 1 1) in zinc-blende crystals", "Planar faults in zinc-blende InSb"], "definition": "The energy is the excess over the perfect crystal, for each unit of the fault's area. The twin is a rotated one, which keeps the crystal's polarity.", "method": "r²SCAN, with plane waves and PAW, in a periodic cell of 36 atoms with no vacuum, and two boundaries in its 68 Å. The stacking defines the structure, so none was searched for. The atoms and the cell relaxed along the normal, keeping the threefold symmetry. The plane waves faded out smoothly about a cutoff of 360 eV, with Gaussian smearing of 0.01 eV, and energies are taken to zero width. It was relaxed on 6×6×1 k-points, and its energy is on 10×10×1. The DFT code's search for lower electronic states ran on each final structure, and included magnetic ones. HSE06, PBEsol and LDA repeated it as single points on r²SCAN's structures, at 300, 300 and 300 eV. The structures were scaled by 0.995 for PBEsol and 0.984 for LDA, which brings the pure host to that functional's own volume. HSE06 took the coarser mesh, and its energies add r²SCAN's change from that to the finer one. TASK gave band edges alone. There is no spin–orbit coupling, and no vibration or temperature. Neighbours are listed out to 3.46 Å, or to 1.22 times the nearest one's distance if that is more.", "known_errors": "Against measured intrinsic, I2 and single Shockley faults in 20 semiconductors, the median error was 10% (6 mJ/m²) in r²SCAN, 11% in HSE06, 18% in PBEsol and 29% in LDA. r²SCAN missed by a factor of 1.7 to 4.6 in ZnO, where it was low, and in GaN, InN, BeO, ZnS and ZnSe, where it was high. Other stackings' energies weren't checked. Cells half as long again moved 14 faults' energies by 1.2 mJ/m² (0.5%) on average, and at most by 9 (2.5%).", "doubts": ["Some of these results are doubtful; see the notes after them."], "fault_energy_mJ_per_m2": {"r2SCAN": 16.7, "HSE06": 15.5, "PBEsol": 17.0, "LDA": 18.2}, "agreement": "The methods agree on the sign. They span 2.7, or 16% of their mean size.", "band_edges": {"about": "These are one-electron levels of the repeated cell, with no exciton. Each shift is from the perfect crystal's edge, aligned by the atoms' potentials midway between faults, and a narrowing over the gap means that the bands overlap. r²SCAN looked for the edges at the crystal's valleys and along lines of the plane's zone, and the other functionals took its best k-points, which are in the cell's first two reciprocal vectors. A share is a level's within 4 Å of a fault's middle, where 22% of the atoms lie. A level that the fault binds weakly or repels depends on the faults' spacing, and on the field that their steps of potential leave between them. A shift away from the gap comes from the repetition, and a lone fault has none. Against 12 measured falls of an exciton's energy at stacking faults, HSE06's narrowing had a median error of 23% (0.03 eV). It was within 15% for six of seven faults in 4H-SiC and 78% too large for the (4,1) fault, and 31 to 52% too small in GaN, ZnO and GaAs. Other boundaries' levels weren't checked. Cells half as long again moved five narrowings by 0.02 eV (14%) on average, and more than doubled 3C-SiC's, which is polar.", "HSE06": {"perfect_gap_eV": 0.251, "narrowing_eV": -0.01, "last_filled_level": {"shift_eV": -0.002, "share_near_a_fault": 0.22, "k_in_the_plane": [0.0, 0.0]}, "first_empty_level": {"shift_eV": 0.009, "share_near_a_fault": 0.21, "k_in_the_plane": [0.0, 0.0]}}, "TASK": {"perfect_gap_eV": 0.391, "narrowing_eV": -0.003, "last_filled_level": {"shift_eV": 0.006, "share_near_a_fault": 0.27, "k_in_the_plane": [0.0, 0.0]}, "first_empty_level": {"shift_eV": 0.009, "share_near_a_fault": 0.21, "k_in_the_plane": [0.0, 0.0]}}, "agreement_on_the_narrowing": "Every method is within 0.01 of zero."}, "rise_in_an_electron's_potential_energy_across_the_fault_towards_the_cation_face_eV": {"r2SCAN": 0.0, "HSE06": 0.001, "PBEsol": -0.001, "LDA": -0.003}, "at_the_fault_r2SCAN": {"energy_for_each_cell_of_the_plane_meV": 19.4, "area_of_that_cell_ang2": 18.61, "on_the_coarser_mesh_mJ_per_m2": 16.2, "expansion_along_the_normal_ang": 0.007, "before_relaxing_mJ_per_m2": 17.1, "layers_by_cubic_or_hexagonal_stacking": "cccchcccccccchcccc", "nearest_inequivalent_atoms": [{"element": "In", "height_ang": -5.21, "stacking": "cubic", "neighbours_ang": "4 Sb at 2.838", "bader_charge_e": 0.54}, {"element": "Sb", "height_ang": -2.38, "stacking": "cubic", "neighbours_ang": "4 In at 2.840", "bader_charge_e": -0.54}, {"element": "In", "height_ang": -1.43, "stacking": "hexagonal", "neighbours_ang": "3 Sb at 2.840, 1 Sb at 2.851", "bader_charge_e": 0.54}, {"element": "Sb", "height_ang": 1.43, "stacking": "hexagonal", "neighbours_ang": "3 In at 2.839, 1 In at 2.851", "bader_charge_e": -0.54}, {"element": "In", "height_ang": 2.37, "stacking": "cubic", "neighbours_ang": "4 Sb at 2.839", "bader_charge_e": 0.54}, {"element": "Sb", "height_ang": 5.21, "stacking": "cubic", "neighbours_ang": "4 In at 2.838", "bader_charge_e": -0.54}]}, "perfect_crystal_r2SCAN": {"space_group": "F-43m (216)", "unstrained_cell_to_which_the_indices_refer": {"a_ang": 6.555, "b_ang": 6.555, "c_ang": 6.555, "alpha": 90.0, "beta": 90.0, "gamma": 90.0}, "bulk_modulus_at_fixed_shape_and_sites_GPa": 43, "unstrained_gap_eV": 0.03, "atoms": [{"element": "Sb", "neighbours_ang": "4 In at 2.839", "bader_charge_e": -0.54}, {"element": "In", "neighbours_ang": "4 Sb at 2.839", "bader_charge_e": 0.54}]}, "structure_r2SCAN": {"space_group": "P6_3mc (186)", "cell_ang": [[4.635, 0.0, 0.0], [2.318, 4.014, 0.0], [0.0, 0.0, 68.138]], "atoms_ang": ["In 0.000 0.000 -0.008", "Sb 0.000 0.000 2.831", "In 4.635 2.676 3.776", "Sb 4.635 2.676 6.615", "In 2.318 1.338 7.559", "Sb 2.318 1.338 10.399", "In 0.000 0.000 11.343", "Sb 0.000 0.000 14.181", "In 4.635 2.676 15.131", "Sb 4.635 2.676 17.982", "In 0.000 0.000 18.929", "Sb 0.000 0.000 21.766", "In 2.318 1.338 22.710", "Sb 2.318 1.338 25.549", "In 4.635 2.676 26.494", "Sb 4.635 2.676 29.333", "In 0.000 0.000 30.278", "Sb 0.000 0.000 33.117", "In 2.318 1.338 34.061", "Sb 2.318 1.338 36.900", "In 4.635 2.676 37.845", "Sb 4.635 2.676 40.684", "In 0.000 0.000 41.629", "Sb 0.000 0.000 44.468", "In 2.318 1.338 45.412", "Sb 2.318 1.338 48.250", "In 4.635 2.676 49.200", "Sb 4.635 2.676 52.051", "In 2.318 1.338 52.998", "Sb 2.318 1.338 55.835", "In 0.000 0.000 56.779", "Sb 0.000 0.000 59.619", "In 4.635 2.676 60.563", "Sb 4.635 2.676 63.402", "In 2.318 1.338 64.347", "Sb 2.318 1.338 67.186"]}, "notes_on_the_results": {"doubts": ["In HSE06 the DFT code warned of gap_may_close. That is a numerical caution on a cell with little or no gap, and not a finding."]}, "run_times": ["r²SCAN relaxation of the perfect crystal, in the DFT code (2 atoms): 9 s on 8 vCPUs (AMD EPYC).", "r²SCAN relaxation of a fault, with single points of it and of the perfect crystal, in the DFT code (36 atoms): 280 s on 16 vCPUs (AMD EPYC).", "HSE06 single points on r²SCAN's structures, in the DFT code (36 atoms): 729 s on 16 vCPUs (Intel Xeon).", "PBEsol search for the perfect crystal's volume, in the DFT code (2 atoms): 16 s on 8 vCPUs (Intel Xeon).", "PBEsol single points on r²SCAN's structures, in the DFT code (36 atoms): 110 s on 16 vCPUs (AMD EPYC).", "LDA search for the perfect crystal's volume, in the DFT code (2 atoms): 14 s on 8 vCPUs (Intel Xeon).", "LDA single points on r²SCAN's structures, in the DFT code (36 atoms): 106 s on 16 vCPUs (AMD EPYC).", "TASK single points on r²SCAN's structures, in the DFT code (36 atoms): 522 s on 16 vCPUs (AMD EPYC 9755)."]}